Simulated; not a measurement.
{"formula": "Bi2HgNpO8", "space_group": "Cmmm", "property": "relaxed structure and formation energy", "method": {"name": "r²SCAN", "program": "dft", "known_error": "On compounds of Pa to Cm in our tests, with or without rVV10, it missed over 50 measured formation enthalpies by 0.07 to 0.08 eV per atom and 147 volumes by 2.2% on average."}, "notes": ["A learned potential took the relaxation's first steps, and DFT finished it. No distortion of lower symmetry was looked for, except any that an order of spins or orbitals brings, so the crystal may be unstable against one.", "The values with spin–orbit coupling rest on a further run, with no atom moved. All the others leave it out. With Pa to Cm we haven't tested the coupling's effect on the formation energy against measurement, and it can differ much between functionals and between programs.", "The hull is built from a list of measured and predicted phases of these elements, in the same method. Most of those were relaxed by a learned potential and then loosely by DFT, which in a few left the potential's cell as it was.", "In our tests the cohesive energies of Th to Cm missed by up to 1 eV per atom.", "Without spin–orbit coupling, which lowers free atoms of Tl, Pb, Bi and Po, the cohesive energy is too high.", "The states at the Fermi level are averaged over about 0.1 eV.", "A label such as O1 counts that element's sites, in the structure's order.", "Our list of phases has no other structure of this formula, so none was compared.", "Neptunium has no stable isotope, so this crystal is radioactive."], "values": {"formation_energy_eV_per_atom": -1.545, "energy_above_hull_meV_per_atom": 114, "cohesive_energy_eV_per_atom": 4.22, "band_gap_eV": 0.0, "states_at_fermi_level_per_eV_per_atom": 0.14, "unenhanced_sommerfeld_coefficient_mJ_per_K2_per_mol_of_atoms": 0.34, "density_g_per_cm3": 8.91, "volume_Å3_per_atom": 15.28, "magnetic_order": "none", "formation_energy_with_spin_orbit_eV_per_atom": -1.492, "band_gap_with_spin_orbit_eV": 0.0, "states_at_fermi_level_with_spin_orbit_per_eV_per_atom": 0.16, "dimensions_of_bonding": 3, "is_polar": false, "nearest_neighbours_Å": {"Np–O": 1.98, "Hg–O": 2.08, "Bi–O": 2.29}, "neighbours": {"Bi": "6 O (4 at 2.29 and 2 at 2.30 Å) [BiO₆ octahedron, angles 73 to 107°]", "Hg": "6 O (2 at 2.08 and 4 at 2.60 Å, the nearest two 180° apart)", "Np": "6 O (4 at 1.98 and 2 at 2.09 Å) [NpO₆ octahedron, angles 86 to 94°]", "O1": "1 Hg at 2.08 Å and 2 Bi at 2.29 Å", "O2": "1 Np at 2.09 Å and 2 Bi at 2.30 Å", "O3": "1 Np at 1.98 Å, 1 Bi at 2.29 Å and 1 Hg at 2.60 Å"}, "shortest_distances_of_other_pairs_Å": {"Bi–Bi": 3.66, "Hg–Np": 3.68, "Bi–Hg": 3.91, "Bi–Np": 3.92}, "lowest_mixture_of_other_formulas": [{"formula": "Bi2NpO6", "space_group": "Pca2_1", "share_of_atoms": 0.75, "formation_energy_eV_per_atom": -2.12, "structure_is_by_analogy": true}, {"formula": "HgO", "space_group": "Pnma", "share_of_atoms": 0.167, "formation_energy_eV_per_atom": -0.403, "structure_is_from": "the Materials Project"}, {"formula": "O2", "space_group": "C2/m", "share_of_atoms": 0.083, "formation_energy_eV_per_atom": -0.028, "structure_is_from": "the Materials Project"}], "energy_above_that_mixture_meV_per_atom": 114}, "structure": {"cell": {"a": 6.906, "b": 7.209, "c": 7.365}, "sites": [["Bi", "4k", 0, 0, 0.2483], ["Hg", "2b", 0.5, 0, 0], ["Np", "2c", 0.5, 0, 0.5], ["O", "4g", 0.1993, 0, 0], ["O", "4h", 0.1979, 0, 0.5], ["O", "8n", 0, 0.3132, 0.3027]], "relaxed_in": "r²SCAN", "before_relaxation": {"source": "a calculated one from the Alexandria database", "space_group": "Cmmm", "cell": {"a": 7.027, "b": 7.324, "c": 7.395}, "sites": [["Bi", "4k", 0, 0, 0.2489], ["Hg", "2b", 0.5, 0, 0], ["Np", "2c", 0.5, 0, 0.5], ["O", "4g", 0.1983, 0, 0], ["O", "4h", 0.2014, 0, 0.5], ["O", "8n", 0, 0.3132, 0.3035]]}}, "notes_on_the_results": {"notes": ["Through its 6 O, Bi shares edges with 2 Bi, and corners with 4 Hg and 4 Np. Through its 6 O, Hg shares edges with 2 Np, and corners with 8 Bi. Through its 6 O, Np shares edges with 2 Hg, and corners with 8 Bi.", "The formation energy is relative to rhombohedral Bi, solid Hg, α-Np and O₂ molecules.", "No lower state came from starting with parallel or opposed spins."]}, "run_times": {"relaxation_and_ground_state": ["The learned potential PET-OMat, first guess at the structure, which DFT may not use (12 atoms): 8 s on 4 vCPUs (Intel Xeon).", "r²SCAN single point, 9 runs: from 9 s (12 atoms, 128 k-points, light settings) to 2.3 min (24 atoms, 48 k-points, spin-polarised, light settings) on 4 vCPUs, summing to 6.1 min.", "r²SCAN single point, 10 runs: from 5 s (12 atoms, 500 k-points) to 2.0 min (24 atoms, 50 k-points, spin-polarised, light settings) on 16 vCPUs, summing to 9.2 min.", "r²SCAN relaxation (12 atoms, 216 k-points, 8 steps): 60 s on 16 vCPUs (Intel Xeon).", "r²SCAN single point with band energies (12 atoms, 256 k-points, bands at 215 k-points): 23 s on 16 vCPUs (Intel Xeon).", "r²SCAN single point with density of states (12 atoms, 108 k-points, 864-point k-mesh for the density of states): 11 s on 16 vCPUs (Intel Xeon).", "r²SCAN+SOC single point with density of states (12 atoms, 108 k-points, 864-point k-mesh for the density of states): 2.7 min on 16 vCPUs (Intel Xeon).", "Together these used 4.0 vCPU-hours."]}}